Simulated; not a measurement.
{"formula": "Sm3Ru2Ge2", "space_group": "Pbcm", "property": "orbital make-up of the electronic states", "method": {"name": "r²SCAN, with Löwdin's projections of the states", "program": "our DFT code", "known_error": "In our tests on 61 crystals, our DFT code and VASP agreed within 0.05 eV on a centre and 1 point on a share nine times in ten, but another choice of orbitals often changes a share by 10 to 60% of itself, and typically moves a centre by 0.1 eV, or by 0.3 for an early metal's d and 0.7 for a metal's p."}, "notes": ["Our DFT code projects the states on free atoms' orbitals, made orthogonal by Löwdin's method, and our own script averages over energy, so counts and shares are approximate.", "A shell's centre is the mean energy of the middle 80% of its filled states, over all its element's atoms, and its marks are the means around their 10% and 90% points. Its count includes its share of the bonds, so a formally empty shell has one too.", "Energies are from the Fermi level, and states are counted down to −12 eV, or −17 for Sm 5d, Ge 4s and Ge 4p. A shell may have gaps between its marks, so its centre is a mean and needn't be a level. Weight in a distant band can pull a mark far out, and the centre too.", "Densities of states are of both spins, and are converged to about 5%, except beside narrow peaks and in dips. Those at the Fermi level are averaged over about 0.1 eV, so beside a steep edge they take in its tail.", "The rest of the states lies in shells that aren't named, such as most elements' outer s, or in no orbital, as between the atoms. Most metals' empty p shells aren't projected on, so their neighbours' counts and shares take in part of that weight.", "The d shell of Sm is wide enough to take in part of the neighbours' states, so its weight in the filled states and at the Fermi level can be too high.", "The remaining notes are on the crystal's structure and ground state.", "Sm is calculated as trivalent, with its 4f electrons held in the core, so their moment and levels are left out. Its PAW file is pslibrary's, regenerated with an added f projector that was set by agreement with VASP."], "structure": {"cell": {"a": 5.63, "b": 7.841, "c": 13.621}, "sites": [["Sm", "4d", 0.1278, 0.2342, 0.25], ["Sm", "8e", 0.3488, 0.5964, 0.0988], ["Ru", "8e", 0.1473, 0.5307, 0.5902], ["Ge", "4c", 0.1178, 0.25, 0], ["Ge", "4d", 0.366, 0.8864, 0.25]], "relaxed_in": "r²SCAN", "starting_structure": "a measured one from the Crystallography Open Database"}, "values": {"filled_shells": {"Sm 5d": {"electrons_per_atom": 2.1, "centre_eV": -2.18, "lower_mark_eV": -5.7, "upper_mark_eV": -0.5}, "Ru 4d": {"electrons_per_atom": 7.5, "centre_eV": -1.97, "lower_mark_eV": -3.7, "upper_mark_eV": -0.7}, "Ge 4s": {"electrons_per_atom": 1.3, "centre_eV": -8.78, "lower_mark_eV": -9.4, "upper_mark_eV": -6.3}, "Ge 4p": {"electrons_per_atom": 2.9, "centre_eV": -2.68, "lower_mark_eV": -4.2, "upper_mark_eV": -0.6}}, "states_at_the_fermi_level_per_eV_per_atom": 0.34, "mean_states_per_eV_per_atom_in_ranges_from_the_fermi_level": {"−1.5 to 0 eV": 0.85, "−0.3 to 0 eV": 0.5, "0 to 0.3 eV": 0.39, "0 to 1.5 eV": 0.7}, "shares_at_the_fermi_level_percent": {"Sm 5d": 38, "Ru 4d": 33, "Ge 4p": 18, "Ge 4s": 1, "the rest": 10}, "states_at_the_fermi_level_per_eV_per_atom_of_its_element": {"Sm 5d": 0.31, "Ru 4d": 0.39, "Ge 4s": 0.015, "Ge 4p": 0.22}}, "ground_state": {"method": "r²SCAN", "program": "our DFT code", "energy_above_hull_meV_per_atom": 7, "magnetic_order_without_4f_moments": "none"}, "notes_on_the_results": {"notes": ["Within 1.5 eV of the Fermi level the density of states, per eV and atom and averaged over about 0.1 eV, is highest (1.33) at the lower end of that range. Within 1.5 eV of the Fermi level it is lowest (0.34) at the Fermi level."]}, "run_times": {"this_property": ["Our DFT code, r²SCAN single point with density of states (28 atoms, 105 k-points, 540-point k-mesh for the density of states): 6.1 min on 16 vCPUs (AMD EPYC)."]}}